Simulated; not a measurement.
{"formula": "Cu2CoO4", "space_group": "Fd-3m", "property": "plasma frequency and Fermi velocity", "method": {"name": "r²SCAN+U (U = 3 eV on Cu and 2.3 eV on Co)", "program": "The DFT code and BoltzTraP2 26.3.1", "known_error": "In our tests on 28 metals, its plasma frequencies missed the measured ones by 13% in the median and were mostly too high, most of all in the magnets Fe and FeSn, at 1.7 and 2.6 times the measured."}, "notes": ["BoltzTraP2 interpolated the bands from 145 irreducible k-points. The sums over the Fermi surface are at 300 K, without spin–orbit coupling. The plasma frequency is Drude's, unscreened. All electrons are taken to have one mean free path λ, which isn't calculated. Correlations that make electrons heavier are left out.", "These figures depend on the U, and this method can leave a real Mott insulator metallic.", "These are the figures of the magnetic order that is given, and can change much with that order.", "The remaining notes are on the crystal's structure and ground state.", "r²SCAN+U can choose the wrong magnetic order, or give one to a crystal that really has none."], "caution": "Some of these results are doubtful; see the notes after them.", "values": {"plasma_frequency_eV": 0.29, "rms_fermi_velocity_1e5_m_per_s": 1.35, "resistivity_times_mean_free_path_1e-16_ohm_m2": 898, "spin_polarisation_of_current_percent": -51}, "structure": {"origin_choice": 2, "cell": {"a": 8.257}, "sites": [["Cu", "16c", 0, 0, 0], ["Co", "8b", 0.375, 0.375, 0.375], ["O", "32e", 0.2402, 0.2402, 0.2402]], "relaxed_in": "r²SCAN+U (U = 3 eV on Cu and 2.3 eV on Co)", "starting_structure": "a calculated one from the Open Quantum Materials Database"}, "ground_state": {"method": "r²SCAN+U", "program": "dft", "energy_above_hull_meV_per_atom": 81, "magnetic_order": "ferrimagnetic"}, "notes_on_the_results": {"notes": ["The mean plasma frequency is 0.14 eV for the majority spin and 0.25 eV for the minority spin, which add in squares. In these sums the two spins have 0.01 and 0.01 states per eV and atom, with root-mean-square velocities of 0.91 and 1.73 × 10⁵ m/s. With one relaxation time, the current's spin polarisation is 51%, in favour of the minority spin.", "In this method it has few carriers, whose number rests on a slight overlap of the bands, so these figures are only rough.", "The remaining notes are on the crystal's structure and ground state.", "The Co ions lie on a symmetry axis and, by a rough count from the net moment, may have their d level partly filled, and no run started from a Jahn–Teller distortion that alternates from ion to ion. So r²SCAN+U could have missed a gap that needs such a distortion, or an order of the orbitals or charges.", "The crystal comes out as a metal with its U, which suits insulators: a U favours moments, and an order of charges or orbitals that would open a gap can be missed."]}, "run_times": {"this_property": ["r²SCAN+U single point with band energies, 5 runs (14 atoms, 9×9×9 k-mesh, spin-polarised): from 12 s (bands at 56 k-points) to 35 s (bands at 320 k-points) on 16 vCPUs (AMD EPYC), summing to 1.9 min.", "BoltzTraP2, band interpolation and Boltzmann transport, 3 runs (14 atoms, 9 bands): from 3 s (29 irreducible k-points) to 4 s (56 irreducible k-points) on 4 vCPUs (AMD EPYC), summing to 10 s.", "Together these used 30 vCPU-minutes."]}}